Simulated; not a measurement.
{"material": "PdSb₂ on Si(001)", "family": "metallic compounds on silicon and germanium", "design": {"semiconductor": "Si", "face": "(001)", "contact": "PdSb2"}, "name": "PdSb₂ on Si(001)", "semiconductor": "Si", "semiconductor_face": "(001)", "contact": "PdSb2", "contact_structure": "relaxed from COD 9012347", "contact_space_group": "Pa-3", "spin": "none, so any magnetic order is left out", "terminating_element": null, "segregated_element": null, "method": "Periodic cells of alternating semiconductor and contact, each with two interfaces and its own orientation of the contact, which takes the strain. The learned potential PET-MAD chose each cell's endings and arrangement. Our DFT code then relaxed all but the semiconductor's middle in r²SCAN (PAW, 480 eV). A barrier joins r²SCAN's Fermi level to the bulk's HSE06 band edges through the electrostatic potential in that middle, with spin–orbit coupling in the valence edge. It and the interface energy are means of the cell's two interfaces. The interface energy is against the bulk semiconductor and the strained contact, whose strain energy is the learned potential's, at the chemical potentials given, which are in the middle of any range that is left free, and against the pure element for any added atoms. That with no reservoir has each cell at the potentials that favour it least, of those that the two crystals allow. A relaxation has settled once its forces are under 0.12 eV/Å and the next step promises under 0.03 eV, or once they are under 0.35 eV/Å and two steps have gained under 0.03 eV.", "check_against_measurements": {"summary": "This method failed its comparison with measurements on such contacts. Against published barriers of 12 compound contacts on Si and Ge, half of them sputtered nitrides and most with one reading, it was 0.30 eV off (root mean square). The difference between two contacts was 0.36 eV off, which is worse than the 0.26 eV of predicting none, and had the right sign in only 7 of 18 pairs that differ by 0.2 eV or more. Three of the nitrides, including the worst miss, had an amorphous layer at the interface, which the calculation lacks, but it fails without them too. SiGe and interface energies are unchecked. So these values are this method's, and aren't known to be a real contact's.", "properties": {}}, "notes": ["with one cell, the barrier is that of the arrangement found, and another search could give a different one", "every interface is clean and at 0 K; the search lets the outer 3 to 4 Å of each crystal mix, which for a reactive metal can take up most or all of the contact, as that may be only 11 Å thick", "the search is short and can miss the lowest arrangement, and the barriers have no image lowering or band bending", "the k-mesh is shifted to leave out the zone's centre, so states at a band's very edge aren't sampled; a negative barrier means that the Fermi level lies in the band, and its size is rough", "VASP supplied the band edges' small steps from the k-mesh to the true extrema, and the spin–orbit shift"], "electron_barrier_eV": 0.6, "hole_barrier_eV": 0.52, "hse06_band_gap_eV": 1.12, "interface_energy_J_per_m2": 0.66, "interface_energy_with_no_reservoir_J_per_m2": 1.08, "values_are": "means over the cells", "cells_without_a_result": 0, "barrier_standard_error_eV": 0.14, "barrier_standard_error_is": "from the 0.14 eV by which such a contact's cells usually scatter", "chemical_potentials_against_the_elements_eV": {"Si": 0.0, "Pd": -0.52, "Sb": -0.26}, "cells": [{"contact_face": "(100)", "contact_strains_percent": [-6.8, -6.8], "area_angstrom2": 74.0, "formula": "Pd23Sb31Si90", "electron_barrier_eV": 0.6, "hole_barrier_eV": 0.52, "interface_energy_J_per_m2": 0.66, "k_mesh": [4, 4, 1], "largest_force_eV_per_angstrom": 0.096, "relaxation_settled": true, "thickest_mixed_layer_angstrom": 0.5, "contact_atoms": 54, "contact_atoms_over_3.6_angstrom_from_the_semiconductors": 36, "structure_from_the_learned_potential": {"lattice_angstrom": [[3.846, 7.693, 0.0], [-7.693, 3.846, 0.0], [4.114, 2.618, 39.989]], "species": ["Sb", "Sb", "Sb", "Sb", "Pd", "Sb", "Sb", "Sb", "Pd", "Pd", "Pd", "Pd", "Si", "Si", "Si", "Si", "Si", "Si", "Si", "Si", "Si", "Si", "Si", "Si", "Si", "Si", "Si", "Si", "Si", "Si", "Si", "Si", "Si", "Si", "Si", "Si", "Si", "Si", "Si", "Si", "Si", "Si", "Si", "Si", "Si", "Si", "Si", "Si", "Si", "Si", "Si", "Si", "Si", "Si", "Si", "Si", "Si", "Si", "Si", "Si", "Si", "Si", "Si", "Si", "Si", "Si", "Si", "Si", "Si", "Si", "Si", "Si", "Si", "Si", "Si", "Si", "Si", "Si", "Si", "Si", "Si", "Si", "Si", "Si", "Si", "Si", "Si", "Si", "Si", "Si", "Si", "Si", "Si", "Si", "Si", "Si", "Si", "Pd", "Si", "Si", "Si", "Si", "Si", "Pd", "Sb", "Pd", "Pd", "Pd", "Pd", "Sb", "Sb", "Sb", "Sb", "Sb", "Sb", "Sb", "Pd", "Pd", "Pd", "Pd", "Sb", "Sb", "Sb", "Sb", "Sb", "Sb", "Sb", "Sb", "Pd", "Pd", "Pd", "Pd", "Sb", "Sb", "Sb", "Sb", "Sb", "Sb", "Sb", "Sb", "Pd", "Pd", "Pd", "Pd"], "cartesian_positions_angstrom": [[-2.37, 8.49, -15.407], [2.724, 7.055, -15.339], [-0.45, 2.662, -15.119], [-2.757, 5.099, -14.914], [-0.299, 4.959, -13.647], [-3.526, 1.837, -13.637], [-5.951, 3.937, -13.629], [-5.36, 8.199, -13.495], [-1.468, 7.504, -13.147], [1.533, 7.208, -12.998], [-4.116, 5.648, -12.68], [0.666, 2.402, -12.645], [3.524, 7.733, -11.82], [-3.315, 7.799, -11.684], [-3.14, 3.73, -11.557], [-0.752, 3.963, -11.484], [-0.037, 7.621, -11.303], [-3.78, 9.702, -10.361], [-0.042, 1.912, -10.3], [-3.823, 5.843, -10.266], [-3.809, 1.952, -10.125], [-0.071, 5.693, -10.053], [-5.783, 5.778, -8.937], [1.989, 5.713, -8.914], [-1.938, 9.691, -8.864], [-1.888, 1.903, -8.81], [-1.991, 5.787, -8.763], [-5.749, 7.673, -7.515], [1.946, 7.639, -7.505], [-5.776, 3.896, -7.496], [-1.941, 7.752, -7.478], [-1.93, 3.835, -7.449], [0.008, 7.691, -6.139], [-3.861, 3.845, -6.116], [-3.853, 7.696, -6.117], [-7.69, 3.846, -6.123], [0.018, 3.85, -6.129], [0.0, 9.616, -4.76], [-3.846, 5.77, -4.76], [-3.846, 9.616, -4.76], [0.0, 1.923, -4.76], [0.0, 5.77, -4.76], [1.923, 5.77, -3.4], [-1.923, 1.923, -3.4], [-1.923, 5.77, -3.4], [-1.923, 9.616, -3.4], [-5.77, 5.77, -3.4], [1.923, 7.693, -2.04], [-1.923, 3.846, -2.04], [-1.923, 7.693, -2.04], [-5.77, 3.846, -2.04], [-5.77, 7.693, -2.04], [-3.846, 7.693, -0.68], [-7.693, 3.846, -0.68], [0.0, 3.846, -0.68], [0.0, 7.693, -0.68], [-3.846, 3.846, -0.68], [-3.846, 9.616, 0.68], [0.0, 1.923, 0.68], [0.0, 5.77, 0.68], [0.0, 9.616, 0.68], [-3.846, 5.77, 0.68], [-1.923, 5.77, 2.04], [-1.923, 9.616, 2.04], [-5.77, 5.77, 2.04], [1.923, 5.77, 2.04], [-1.923, 1.923, 2.04], [-1.923, 7.693, 3.4], [-5.77, 3.846, 3.4], [-5.77, 7.693, 3.4], [1.923, 7.693, 3.4], [-1.923, 3.846, 3.4], [0.0, 3.846, 4.76], [0.0, 7.693, 4.76], [-3.846, 3.846, 4.76], [-3.846, 7.693, 4.76], [-3.846, 11.539, 4.76], [0.001, 5.767, 6.144], [0.007, 9.612, 6.108], [-3.848, 5.766, 6.119], [-3.858, 9.622, 6.119], [-0.007, 1.924, 6.129], [-1.92, 9.625, 7.445], [-5.767, 5.793, 7.483], [-1.938, 1.906, 7.494], [-1.938, 5.71, 7.496], [1.934, 5.777, 7.521], [-1.932, 7.686, 8.763], [-5.722, 3.851, 8.812], [1.908, 3.858, 8.865], [1.992, 7.707, 8.903], [-1.97, 3.783, 8.905], [-3.822, 7.69, 10.189], [-0.072, 7.523, 10.203], [-0.016, 3.759, 10.214], [-3.901, 3.777, 10.299], [-7.516, 3.81, 10.304], [1.923, 8.532, 11.26], [-3.894, 5.769, 11.597], [0.396, 1.951, 11.649], [-3.719, 9.571, 11.63], [-0.342, 9.514, 11.673], [-0.291, 5.578, 11.648], [-1.868, 7.426, 11.983], [1.821, 5.726, 13.151], [-2.143, 4.991, 13.238], [-5.573, 6.438, 13.241], [-2.065, 9.755, 13.364], [0.505, 8.233, 13.547], [-1.427, 2.362, 13.603], [-4.53, 4.167, 14.213], [-3.277, 7.444, 14.294], [-3.319, 10.927, 15.627], [-1.055, 5.348, 15.684], [1.234, 2.978, 15.754], [-0.523, 8.644, 15.897], [-0.729, 1.498, 16.653], [-2.541, 7.198, 16.878], [1.275, 5.33, 16.916], [-4.656, 3.4, 16.825], [-3.959, 9.187, 17.792], [-2.13, 3.515, 17.618], [1.263, 7.745, 17.909], [-4.642, 5.843, 17.743], [-1.681, 6.761, 19.334], [0.214, 0.979, 19.184], [0.803, 4.421, 19.338], [-1.118, 10.152, 19.323], [-1.67, 4.308, 20.217], [-3.564, 10.108, 20.288], [-5.485, 6.27, 20.266], [0.27, 8.189, 20.381], [-3.485, 7.684, 21.301], [-1.535, 1.904, 21.242], [1.701, 6.221, 21.358], [-4.107, 4.284, 21.282], [-1.163, 5.27, 22.688], [-3.135, 10.926, 22.828], [1.22, 2.921, 22.695], [-0.526, 8.584, 22.962], [-0.681, 1.409, 23.738], [-2.602, 7.17, 23.788], [1.22, 5.302, 23.852], [-4.544, 3.363, 23.768]]}, "structure_relaxed_in_r2scan": {"lattice_angstrom": [[3.846, 7.693, 0.0], [-7.693, 3.846, 0.0], [4.145, 2.61, 39.91]], "species": ["Sb", "Sb", "Sb", "Sb", "Pd", "Sb", "Sb", "Sb", "Pd", "Pd", "Pd", "Pd", "Si", "Si", "Si", "Si", "Si", "Si", "Si", "Si", "Si", "Si", "Si", "Si", "Si", "Si", "Si", "Si", "Si", "Si", "Si", "Si", "Si", "Si", "Si", "Si", "Si", "Si", "Si", "Si", "Si", "Si", "Si", "Si", "Si", "Si", "Si", "Si", "Si", "Si", "Si", "Si", "Si", "Si", "Si", "Si", "Si", "Si", "Si", "Si", "Si", "Si", "Si", "Si", "Si", "Si", "Si", "Si", "Si", "Si", "Si", "Si", "Si", "Si", "Si", "Si", "Si", "Si", "Si", "Si", "Si", "Si", "Si", "Si", "Si", "Si", "Si", "Si", "Si", "Si", "Si", "Si", "Si", "Si", "Si", "Si", "Si", "Pd", "Si", "Si", "Si", "Si", "Si", "Pd", "Sb", "Pd", "Pd", "Pd", "Pd", "Sb", "Sb", "Sb", "Sb", "Sb", "Sb", "Sb", "Pd", "Pd", "Pd", "Pd", "Sb", "Sb", "Sb", "Sb", "Sb", "Sb", "Sb", "Sb", "Pd", "Pd", "Pd", "Pd", "Sb", "Sb", "Sb", "Sb", "Sb", "Sb", "Sb", "Sb", "Pd", "Pd", "Pd", "Pd"], "cartesian_positions_angstrom": [[-2.414, 8.482, -15.408], [2.694, 7.044, -15.348], [-0.484, 2.64, -15.08], [-2.753, 5.071, -14.91], [-0.309, 4.982, -13.635], [-3.556, 1.882, -13.631], [-5.964, 3.945, -13.601], [-5.374, 8.216, -13.488], [-1.48, 7.522, -13.152], [1.517, 7.228, -12.996], [-4.099, 5.684, -12.661], [0.67, 2.405, -12.639], [3.502, 7.724, -11.786], [-3.285, 7.788, -11.64], [-3.126, 3.738, -11.529], [-0.738, 3.949, -11.449], [-0.04, 7.634, -11.296], [-3.785, 9.691, -10.338], [-0.034, 1.914, -10.287], [-3.815, 5.85, -10.249], [-3.809, 1.955, -10.118], [-0.057, 5.702, -10.056], [-5.777, 5.771, -8.93], [1.992, 5.714, -8.901], [-1.934, 9.688, -8.853], [-1.889, 1.894, -8.807], [-1.975, 5.779, -8.76], [-5.746, 7.668, -7.512], [1.948, 7.641, -7.499], [-5.772, 3.891, -7.489], [-1.938, 7.744, -7.479], [-1.927, 3.829, -7.451], [0.009, 7.69, -6.136], [-3.855, 3.842, -6.114], [-3.848, 7.694, -6.117], [-7.688, 3.846, -6.12], [0.019, 3.852, -6.13], [0.0, 9.616, -4.76], [-3.846, 5.77, -4.76], [-3.846, 9.616, -4.76], [0.0, 1.923, -4.76], [0.0, 5.77, -4.76], [1.923, 5.77, -3.4], [-1.923, 1.923, -3.4], [-1.923, 5.77, -3.4], [-1.923, 9.616, -3.4], [-5.77, 5.77, -3.4], [1.923, 7.693, -2.04], [-1.923, 3.846, -2.04], [-1.923, 7.693, -2.04], [-5.77, 3.846, -2.04], [-5.77, 7.693, -2.04], [-3.846, 7.693, -0.68], [-7.693, 3.846, -0.68], [0.0, 3.846, -0.68], [0.0, 7.693, -0.68], [-3.846, 3.846, -0.68], [-3.846, 9.616, 0.68], [0.0, 1.923, 0.68], [0.0, 5.77, 0.68], [0.0, 9.616, 0.68], [-3.846, 5.77, 0.68], [-1.923, 5.77, 2.04], [-1.923, 9.616, 2.04], [-5.77, 5.77, 2.04], [1.923, 5.77, 2.04], [-1.923, 1.923, 2.04], [-1.923, 7.693, 3.4], [-5.77, 3.846, 3.4], [-5.77, 7.693, 3.4], [1.923, 7.693, 3.4], [-1.923, 3.846, 3.4], [0.0, 3.846, 4.76], [0.0, 7.693, 4.76], [-3.846, 3.846, 4.76], [-3.846, 7.693, 4.76], [-3.846, 11.539, 4.76], [-0.004, 5.768, 6.149], [0.001, 9.612, 6.109], [-3.851, 5.765, 6.121], [-3.86, 9.62, 6.122], [-0.01, 1.926, 6.127], [-1.924, 9.628, 7.449], [-5.775, 5.788, 7.483], [-1.942, 1.908, 7.495], [-1.942, 5.714, 7.503], [1.931, 5.768, 7.533], [-1.947, 7.692, 8.764], [-5.752, 3.853, 8.817], [1.894, 3.845, 8.873], [1.979, 7.706, 8.898], [-1.986, 3.782, 8.914], [-3.832, 7.695, 10.19], [-0.084, 7.495, 10.202], [-0.036, 3.745, 10.234], [-3.927, 3.794, 10.312], [-7.542, 3.833, 10.329], [1.842, 8.757, 11.14], [-3.897, 5.775, 11.625], [0.408, 1.94, 11.665], [-3.762, 9.58, 11.601], [-0.415, 9.535, 11.675], [-0.276, 5.578, 11.653], [-1.873, 7.407, 11.979], [1.833, 5.679, 13.171], [-2.121, 4.978, 13.264], [-5.601, 6.441, 13.27], [-2.095, 9.741, 13.359], [0.535, 8.238, 13.506], [-1.399, 2.356, 13.617], [-4.534, 4.149, 14.186], [-3.274, 7.436, 14.306], [-3.297, 10.972, 15.606], [-0.997, 5.382, 15.691], [1.248, 2.998, 15.799], [-0.546, 8.646, 15.873], [-0.694, 1.505, 16.703], [-2.536, 7.183, 16.901], [1.322, 5.359, 16.949], [-4.639, 3.39, 16.818], [-3.893, 9.23, 17.777], [-2.103, 3.539, 17.598], [1.245, 7.781, 17.898], [-4.633, 5.82, 17.728], [-1.684, 6.788, 19.365], [0.24, 0.947, 19.197], [0.828, 4.398, 19.327], [-1.084, 10.152, 19.327], [-1.636, 4.318, 20.179], [-3.526, 10.105, 20.294], [-5.456, 6.248, 20.223], [0.3, 8.198, 20.37], [-3.502, 7.686, 21.29], [-1.505, 1.925, 21.187], [1.717, 6.206, 21.296], [-4.064, 4.281, 21.254], [-1.156, 5.259, 22.625], [-3.148, 10.901, 22.832], [1.242, 2.922, 22.633], [-0.476, 8.561, 22.946], [-0.665, 1.413, 23.681], [-2.575, 7.16, 23.745], [1.215, 5.292, 23.788], [-4.551, 3.341, 23.701]]}}], "notes_on_the_results": {"notes": ["the search could add or remove atoms at the chemical potentials given, as if from a reservoir, and the interface energy includes what that gained; had the two crystals been their only source, with pure elements left over, the same cells would give 1.08 J/m², or less if those elements reacted in turn"]}, "run_times": ["structure search with the learned potential PET-MAD (144 atoms): 525 s on 16 vCPUs (Intel Xeon).", "r²SCAN relaxation in our DFT code (144 atoms): 103 s on 16 vCPUs (AMD EPYC).", "r²SCAN single point in our DFT code (144 atoms): 560 s on 16 vCPUs (AMD EPYC)."]}